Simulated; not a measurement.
{"formula": "LiLaTh2N4", "space_group": "Cmcm", "property": "band gap", "method": {"name": "HSE06, without phonons or spin–orbit coupling, but for the values that name the coupling", "program": "dft", "known_error": "In our tests on 150 semiconductors to which it gave 1 to 4 eV, HSE06 missed the measured gap by 0.3 eV on average, and was up to about 1 eV too narrow in ionic ones."}, "notes": ["The change that spin–orbit coupling makes to the gap is from HSE06 made self-consistent with it.", "In our tests on 16 gaps under 4 eV, HSE06 with the coupling was 0.2 eV narrower than measured on average, and it can be 1 eV narrower in an ionic crystal.", "Coordinates of k are in the reciprocal axes of the conventional cell."], "values": {"band_gap_eV": 1.57, "gap_type": "indirect", "valence_top_at": "zone-boundary point k = (0.5, 0.5, 0)", "conduction_bottom_at": "zone-boundary point k = (0, 1, 0)", "least_direct_gap_eV": 1.91, "least_direct_gap_at": "zone-boundary point k = (0, 1, 0)", "band_gap_with_spin_orbit_eV": 1.24, "least_direct_gap_with_spin_orbit_eV": 1.63}, "structure": {"cell": {"a": 3.655, "b": 11.86, "c": 11.883}, "sites": [["Li", "4c", 0, 0.167, 0.25], ["La", "4c", 0, 0.9, 0.25], ["Th", "8f", 0, 0.3679, 0.5598], ["N", "4a", 0, 0, 0], ["N", "4c", 0, 0.5471, 0.25], ["N", "8f", 0, 0.2602, 0.1132]], "relaxed_in": "r²SCAN", "starting_structure": "a calculated one from the Alexandria database"}, "ground_state": {"method": "r²SCAN", "program": "dft", "energy_above_hull_meV_per_atom": 3, "band_gap_eV": 0.92, "band_gap_with_spin_orbit_eV": 0.64, "magnetic_order": "none"}, "run_times": {"this_property": ["HSE06 single point with band energies, 2 runs (16 atoms, bands at 1 k-point): 8 s (12 k-points) and 30 s (96 k-points) on 16 vCPUs (AMD EPYC).", "HSE06+SOC single point with band energies (16 atoms, 12 k-points, bands at 1 k-point): 99 s on 16 vCPUs (Intel Xeon).", "Together these used 37 vCPU-minutes."]}}